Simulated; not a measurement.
{"formula": "YPt2In", "space_group": "P6_3/mmc", "property": "orbital make-up of the electronic states", "method": {"name": "r²SCAN, with Löwdin's projections of the states", "program": "our DFT code", "known_error": "In our tests on 61 crystals, our DFT code and VASP agreed within 0.05 eV on a centre and 1 point on a share nine times in ten, but another choice of orbitals often changes a share by 10 to 60% of itself, and typically moves a centre by 0.1 eV, or by 0.3 for an early metal's d and 0.7 for a metal's p."}, "notes": ["Our DFT code projects the states on free atoms' orbitals, made orthogonal by Löwdin's method, and our own script averages over energy, so counts and shares are approximate.", "A shell's centre is the mean energy of the middle 80% of its filled states, over all its element's atoms, and its marks are the means around their 10% and 90% points. Its count includes its share of the bonds, so a formally empty shell has one too.", "Energies are from the Fermi level, and states are counted down to −12 eV, or −17 for Y 4d, In 5s and In 5p. A shell may have gaps between its marks, so its centre is a mean and needn't be a level. Weight in a distant band can pull a mark far out, and the centre too.", "Densities of states are of both spins, and are converged to about 5%, except beside narrow peaks and in dips. Those at the Fermi level are averaged over about 0.1 eV, so beside a steep edge they take in its tail.", "The rest of the states lies in shells that aren't named, such as most elements' outer s, or in no orbital, as between the atoms. Most metals' empty p shells aren't projected on, so their neighbours' counts and shares take in part of that weight.", "The d shell of Y is wide enough to take in part of the neighbours' states, so its weight in the filled states and at the Fermi level can be too high.", "These states are calculated without spin–orbit coupling, which would split In 5p and Pt 5d."], "structure": {"cell": {"a": 4.548, "c": 9.013}, "sites": [["Y", "2c", "1/3", "2/3", 0.25], ["Pt", "4f", "1/3", "2/3", 0.591], ["In", "2a", 0, 0, 0]], "relaxed_in": "r²SCAN", "starting_structure": "a calculated one from the Materials Project"}, "values": {"filled_shells": {"Y 4d": {"electrons_per_atom": 2.0, "centre_eV": -2.86, "lower_mark_eV": -6.0, "upper_mark_eV": -0.4}, "Pt 5d": {"electrons_per_atom": 9.0, "centre_eV": -3.24, "lower_mark_eV": -4.8, "upper_mark_eV": -1.7}, "In 5s": {"electrons_per_atom": 1.2, "centre_eV": -6.29, "lower_mark_eV": -8.3, "upper_mark_eV": -1.4}, "In 5p": {"electrons_per_atom": 2.1, "centre_eV": -3.49, "lower_mark_eV": -6.0, "upper_mark_eV": -0.5}}, "states_at_the_fermi_level_per_eV_per_atom": 0.56, "mean_states_per_eV_per_atom_in_ranges_from_the_fermi_level": {"−1.5 to 0 eV": 0.47, "−0.3 to 0 eV": 0.43, "0 to 0.3 eV": 0.56, "0 to 1.5 eV": 0.42}, "shares_at_the_fermi_level_percent": {"In 5p": 36, "Y 4d": 27, "Pt 5d": 20, "In 5s": 2, "the rest": 14}, "states_at_the_fermi_level_per_eV_per_atom_of_its_element": {"Y 4d": 0.62, "Pt 5d": 0.23, "In 5s": 0.048, "In 5p": 0.81}}, "ground_state": {"method": "r²SCAN", "program": "our DFT code", "energy_above_hull_meV_per_atom": 0, "magnetic_order": "none"}, "notes_on_the_results": {"notes": ["Within 1.5 eV of the Fermi level the density of states, per eV and atom and averaged over about 0.1 eV, is highest (0.91) at the lower end of that range. Within 1.5 eV of the Fermi level it is lowest (0.17) at +0.90 eV."]}, "run_times": {"this_property": ["Our DFT code, r²SCAN single point with density of states (8 atoms, 324 k-points, 2,312-point k-mesh for the density of states): 29 s on 4 vCPUs (AMD EPYC)."]}}